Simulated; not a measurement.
{"series": "Core levels after adsorption of iPrOH on hydroxylated amorphous oxides", "what_changes": "the oxide", "about": "These values are gathered from the members' own records, and the series may have further members that aren't given here. A pair of members is compared in the methods that have both. The methods disagree on it if two put it in opposite orders, each by more than any stated margin, and it's otherwise too close to tell if one is within that margin. Signs are counted likewise. A percentage is null where the mean size is within the margin. Agreement between methods doesn't show that they're right.", "quantities": [{"quantity": "O 1s binding energy from the clean face's vacuum level, in eV", "methods_and_checks": ["Plane-wave PAW DFT in VASP 6.6.1, as the difference of total energies with and without a core hole, corrected on a surface for the hole's periodic images. Each functional takes the same structure, which r²SCAN+rVV10 in our DFT code relaxed, mostly from a learned potential's proposal. Each element's binding energies are tied to one measured line, so the functionals' agreement on their size shows little, and it's their changes between members that test them. The runs have a frozen core, and on our test molecules r²SCAN's 2p shifts of Al, Si, P and S were on average 6 to 7% larger than all-electron PySCF's, by up to 0.6 eV, and some metals' were off by as large a share or more. A small shift whose initial- and final-state parts nearly cancel can be off by a larger one. A member with unlike atoms of an element gives the sort that its note names. Unless the quantity names an element, that atom can be of another element from one member to the next, as the one that binds comes first. Outside metals each face has its own zero, its vacuum level, so a change of binding energy between faces includes that of their potentials, and spectra wouldn't show it as it stands. Members can differ in their site and coverage, and their own records have the known errors."], "members": [{"member": "amorphous Al₂O₃ with 7.2 OH per nm²", "note": "1s of O in iPrOH, bonded to H and C, and to Al of the surface", "r²SCAN": 539.45, "HSE06": 539.47, "PBEsol": 539.42}, {"member": "amorphous SiO₂ with 4.1 OH per nm²", "note": "1s of O in iPrOH (which has no bond to the surface), bonded to H and C; its sort is unchecked against measurements", "r²SCAN": 538.3, "HSE06": 538.29, "PBEsol": 538.32}, {"member": "amorphous InGaZnO₄ with 6.9 OH per nm²", "note": "1s of O in iPrOH, bonded to H and C, and to Ga of the surface; its sort is unchecked against measurements", "r²SCAN": 537.85, "HSE06": 537.88, "PBEsol": 537.79}, {"member": "amorphous HfO₂ with 6.7 OH per nm²", "note": "1s of O in iPrOH, bonded to H and C, and to Hf of the surface; its sort is unchecked against measurements", "r²SCAN": 537.83, "HSE06": 537.84, "PBEsol": 537.78}], "agreement": {"margin": 0.1, "all methods": {"on_each_member's_sign": {"agree": 4, "disagree": 0}, "on_each_pair's_order": {"agree": 5, "disagree": 0, "too_close_to_tell": 1}}, "HSE06 against r²SCAN": {"on_each_member's_sign": {"agree": 4, "disagree": 0}, "on_each_pair's_order": {"agree": 5, "disagree": 0, "too_close_to_tell": 1}, "mean_difference": 0.0125, "mean_absolute_difference_as_percent_of_the_mean_size": 0.0, "mean_absolute_difference_in_changes_between_members_as_percent_of_their_mean_size": 2.4}, "PBEsol against r²SCAN": {"on_each_member's_sign": {"agree": 4, "disagree": 0}, "on_each_pair's_order": {"agree": 5, "disagree": 0, "too_close_to_tell": 1}, "mean_difference": -0.03, "mean_absolute_difference_as_percent_of_the_mean_size": 0.0, "mean_absolute_difference_in_changes_between_members_as_percent_of_their_mean_size": 4.9}}}, {"quantity": "shift from free iPrOH's O bonded to H and C, in eV", "methods_and_checks": ["Plane-wave PAW DFT in VASP 6.6.1, as the difference of total energies with and without a core hole, corrected on a surface for the hole's periodic images. Each functional takes the same structure, which r²SCAN+rVV10 in our DFT code relaxed, mostly from a learned potential's proposal. Each element's binding energies are tied to one measured line, so the functionals' agreement on their size shows little, and it's their changes between members that test them. The runs have a frozen core, and on our test molecules r²SCAN's 2p shifts of Al, Si, P and S were on average 6 to 7% larger than all-electron PySCF's, by up to 0.6 eV, and some metals' were off by as large a share or more. A small shift whose initial- and final-state parts nearly cancel can be off by a larger one. A member with unlike atoms of an element gives the sort that its note names. Unless the quantity names an element, that atom can be of another element from one member to the next, as the one that binds comes first. Outside metals each face has its own zero, its vacuum level, so a change of binding energy between faces includes that of their potentials, and spectra wouldn't show it as it stands. Members can differ in their site and coverage, and their own records have the known errors."], "members": [{"member": "amorphous Al₂O₃ with 7.2 OH per nm²", "note": "1s of O in iPrOH, bonded to H and C, and to Al of the surface; counted from free iPrOH's O bonded to H and C", "r²SCAN": 0.96, "HSE06": 0.98, "PBEsol": 0.86}, {"member": "amorphous SiO₂ with 4.1 OH per nm²", "note": "1s of O in iPrOH (which has no bond to the surface), bonded to H and C; counted from free iPrOH's O bonded to H and C; its sort is unchecked against measurements", "r²SCAN": -0.2, "HSE06": -0.21, "PBEsol": -0.25}, {"member": "amorphous InGaZnO₄ with 6.9 OH per nm²", "note": "1s of O in iPrOH, bonded to H and C, and to Ga of the surface; counted from free iPrOH's O bonded to H and C; its sort is unchecked against measurements", "r²SCAN": -0.65, "HSE06": -0.61, "PBEsol": -0.77}, {"member": "amorphous HfO₂ with 6.7 OH per nm²", "note": "1s of O in iPrOH, bonded to H and C, and to Hf of the surface; counted from free iPrOH's O bonded to H and C; its sort is unchecked against measurements", "r²SCAN": -0.67, "HSE06": -0.65, "PBEsol": -0.78}], "agreement": {"margin": 0.1, "all methods": {"on_each_member's_sign": {"agree": 4, "disagree": 0}, "on_each_pair's_order": {"agree": 5, "disagree": 0, "too_close_to_tell": 1}}, "HSE06 against r²SCAN": {"on_each_member's_sign": {"agree": 4, "disagree": 0}, "on_each_pair's_order": {"agree": 5, "disagree": 0, "too_close_to_tell": 1}, "mean_difference": 0.0175, "mean_absolute_difference_as_percent_of_the_mean_size": 3.6, "mean_absolute_difference_in_changes_between_members_as_percent_of_their_mean_size": 2.8}, "PBEsol against r²SCAN": {"on_each_member's_sign": {"agree": 4, "disagree": 0}, "on_each_pair's_order": {"agree": 5, "disagree": 0, "too_close_to_tell": 1}, "mean_difference": -0.095, "mean_absolute_difference_as_percent_of_the_mean_size": 15.3, "mean_absolute_difference_in_changes_between_members_as_percent_of_their_mean_size": 4.1}}}, {"quantity": "C 1s binding energy from the clean face's vacuum level, in eV", "methods_and_checks": ["Plane-wave PAW DFT in VASP 6.6.1, as the difference of total energies with and without a core hole, corrected on a surface for the hole's periodic images. Each functional takes the same structure, which r²SCAN+rVV10 in our DFT code relaxed, mostly from a learned potential's proposal. Each element's binding energies are tied to one measured line, so the functionals' agreement on their size shows little, and it's their changes between members that test them. The runs have a frozen core, and on our test molecules r²SCAN's 2p shifts of Al, Si, P and S were on average 6 to 7% larger than all-electron PySCF's, by up to 0.6 eV, and some metals' were off by as large a share or more. A small shift whose initial- and final-state parts nearly cancel can be off by a larger one. A member with unlike atoms of an element gives the sort that its note names. Unless the quantity names an element, that atom can be of another element from one member to the next, as the one that binds comes first. Outside metals each face has its own zero, its vacuum level, so a change of binding energy between faces includes that of their potentials, and spectra wouldn't show it as it stands. Members can differ in their site and coverage, and their own records have the known errors."], "members": [{"member": "amorphous Al₂O₃ with 7.2 OH per nm²", "note": "1s of C in iPrOH, bonded to H, O and 2 C", "r²SCAN": 292.55, "HSE06": 292.65, "PBEsol": 292.5}, {"member": "amorphous SiO₂ with 4.1 OH per nm²", "note": "1s of C in iPrOH (which has no bond to the surface), bonded to H, O and 2 C; its sort is unchecked against measurements", "r²SCAN": 292.06, "HSE06": 292.11, "PBEsol": 292.05}, {"member": "amorphous InGaZnO₄ with 6.9 OH per nm²", "note": "1s of C in iPrOH, bonded to H, O and 2 C; its sort is unchecked against measurements", "r²SCAN": 291.77, "HSE06": 291.89, "PBEsol": 291.68}, {"member": "amorphous HfO₂ with 6.7 OH per nm²", "note": "1s of C in iPrOH, bonded to H, O and 2 C; its sort is unchecked against measurements", "r²SCAN": 291.36, "HSE06": 291.46, "PBEsol": 291.29}], "agreement": {"margin": 0.1, "all methods": {"on_each_member's_sign": {"agree": 4, "disagree": 0}, "on_each_pair's_order": {"agree": 6, "disagree": 0}}, "HSE06 against r²SCAN": {"on_each_member's_sign": {"agree": 4, "disagree": 0}, "on_each_pair's_order": {"agree": 6, "disagree": 0}, "mean_difference": 0.0925, "mean_absolute_difference_as_percent_of_the_mean_size": 0.0, "mean_absolute_difference_in_changes_between_members_as_percent_of_their_mean_size": 5.4}, "PBEsol against r²SCAN": {"on_each_member's_sign": {"agree": 4, "disagree": 0}, "on_each_pair's_order": {"agree": 6, "disagree": 0}, "mean_difference": -0.055, "mean_absolute_difference_as_percent_of_the_mean_size": 0.0, "mean_absolute_difference_in_changes_between_members_as_percent_of_their_mean_size": 6.7}}}, {"quantity": "shift from free iPrOH's C bonded to H, O and 2 C, in eV", "methods_and_checks": ["Plane-wave PAW DFT in VASP 6.6.1, as the difference of total energies with and without a core hole, corrected on a surface for the hole's periodic images. Each functional takes the same structure, which r²SCAN+rVV10 in our DFT code relaxed, mostly from a learned potential's proposal. Each element's binding energies are tied to one measured line, so the functionals' agreement on their size shows little, and it's their changes between members that test them. The runs have a frozen core, and on our test molecules r²SCAN's 2p shifts of Al, Si, P and S were on average 6 to 7% larger than all-electron PySCF's, by up to 0.6 eV, and some metals' were off by as large a share or more. A small shift whose initial- and final-state parts nearly cancel can be off by a larger one. A member with unlike atoms of an element gives the sort that its note names. Unless the quantity names an element, that atom can be of another element from one member to the next, as the one that binds comes first. Outside metals each face has its own zero, its vacuum level, so a change of binding energy between faces includes that of their potentials, and spectra wouldn't show it as it stands. Members can differ in their site and coverage, and their own records have the known errors."], "members": [{"member": "amorphous Al₂O₃ with 7.2 OH per nm²", "note": "1s of C in iPrOH, bonded to H, O and 2 C; counted from free iPrOH's C bonded to H, O and 2 C", "r²SCAN": 0.3, "HSE06": 0.35, "PBEsol": 0.19}, {"member": "amorphous SiO₂ with 4.1 OH per nm²", "note": "1s of C in iPrOH (which has no bond to the surface), bonded to H, O and 2 C; counted from free iPrOH's C bonded to H, O and 2 C; its sort is unchecked against measurements", "r²SCAN": -0.19, "HSE06": -0.19, "PBEsol": -0.26}, {"member": "amorphous InGaZnO₄ with 6.9 OH per nm²", "note": "1s of C in iPrOH, bonded to H, O and 2 C; counted from free iPrOH's C bonded to H, O and 2 C; its sort is unchecked against measurements", "r²SCAN": -0.48, "HSE06": -0.42, "PBEsol": -0.63}, {"member": "amorphous HfO₂ with 6.7 OH per nm²", "note": "1s of C in iPrOH, bonded to H, O and 2 C; counted from free iPrOH's C bonded to H, O and 2 C; its sort is unchecked against measurements", "r²SCAN": -0.89, "HSE06": -0.85, "PBEsol": -1.01}], "agreement": {"margin": 0.1, "all methods": {"on_each_member's_sign": {"agree": 4, "disagree": 0}, "on_each_pair's_order": {"agree": 6, "disagree": 0}}, "HSE06 against r²SCAN": {"on_each_member's_sign": {"agree": 4, "disagree": 0}, "on_each_pair's_order": {"agree": 6, "disagree": 0}, "mean_difference": 0.0375, "mean_absolute_difference_as_percent_of_the_mean_size": 8.1, "mean_absolute_difference_in_changes_between_members_as_percent_of_their_mean_size": 4.9}, "PBEsol against r²SCAN": {"on_each_member's_sign": {"agree": 4, "disagree": 0}, "on_each_pair's_order": {"agree": 6, "disagree": 0}, "mean_difference": -0.113, "mean_absolute_difference_as_percent_of_the_mean_size": 24.2, "mean_absolute_difference_in_changes_between_members_as_percent_of_their_mean_size": 6.5}}}, {"quantity": "shift from free iPrOH's C bonded to 3 H and C, in eV", "methods_and_checks": ["Plane-wave PAW DFT in VASP 6.6.1, as the difference of total energies with and without a core hole, corrected on a surface for the hole's periodic images. Each functional takes the same structure, which r²SCAN+rVV10 in our DFT code relaxed, mostly from a learned potential's proposal. Each element's binding energies are tied to one measured line, so the functionals' agreement on their size shows little, and it's their changes between members that test them. The runs have a frozen core, and on our test molecules r²SCAN's 2p shifts of Al, Si, P and S were on average 6 to 7% larger than all-electron PySCF's, by up to 0.6 eV, and some metals' were off by as large a share or more. A small shift whose initial- and final-state parts nearly cancel can be off by a larger one. A member with unlike atoms of an element gives the sort that its note names. Unless the quantity names an element, that atom can be of another element from one member to the next, as the one that binds comes first. Outside metals each face has its own zero, its vacuum level, so a change of binding energy between faces includes that of their potentials, and spectra wouldn't show it as it stands. Members can differ in their site and coverage, and their own records have the known errors."], "members": [{"member": "amorphous Al₂O₃ with 7.2 OH per nm²", "note": "1s of C in iPrOH, bonded to 3 H and C; counted from free iPrOH's C bonded to 3 H and C. Of its like atoms that share a line, only the one with the hole gives the shift. They differ in the gas, so a step to another member can include a change of atom.", "r²SCAN": 0.14, "HSE06": 0.17, "PBEsol": 0.04}, {"member": "amorphous SiO₂ with 4.1 OH per nm²", "note": "1s of C in iPrOH (which has no bond to the surface), bonded to 3 H and C; counted from free iPrOH's C bonded to 3 H and C (the one at 290.73 eV in r²SCAN, 1.52 Å from its heavy neighbour); its sort is unchecked against measurements. Of its like atoms that share a line, only the one with the hole gives the shift. They differ in the gas, so a step to another member can include a change of atom.", "r²SCAN": -0.61, "HSE06": -0.61, "PBEsol": -0.68}, {"member": "amorphous InGaZnO₄ with 6.9 OH per nm²", "note": "1s of C in iPrOH, bonded to 3 H and C; counted from free iPrOH's C bonded to 3 H and C (the mean of 2 such atoms, at 290.64 eV in r²SCAN, which lie from 290.56 to 290.73); its sort is unchecked against measurements", "r²SCAN": -0.49, "HSE06": -0.43, "PBEsol": -0.61}, {"member": "amorphous HfO₂ with 6.7 OH per nm²", "note": "1s of C in iPrOH, bonded to 3 H and C; the mean of 1 at -1.01 and 1 at -0.85 in r²SCAN; counted from free iPrOH's C bonded to 3 H and C and free iPrOH's C bonded to 3 H and C (the one at 290.73 eV in r²SCAN, 1.52 Å from its heavy neighbour); its sort is unchecked against measurements", "r²SCAN": -0.93, "HSE06": -0.91, "PBEsol": -1.03}], "agreement": {"margin": 0.1, "all methods": {"on_each_member's_sign": {"agree": 3, "disagree": 0, "too_close_to_tell": 1}, "on_each_pair's_order": {"agree": 5, "disagree": 0, "too_close_to_tell": 1}}, "HSE06 against r²SCAN": {"on_each_member's_sign": {"agree": 4, "disagree": 0}, "on_each_pair's_order": {"agree": 6, "disagree": 0}, "mean_difference": 0.0275, "mean_absolute_difference_as_percent_of_the_mean_size": 5.1, "mean_absolute_difference_in_changes_between_members_as_percent_of_their_mean_size": 5.7}, "PBEsol against r²SCAN": {"on_each_member's_sign": {"agree": 3, "disagree": 0, "too_close_to_tell": 1}, "on_each_pair's_order": {"agree": 5, "disagree": 0, "too_close_to_tell": 1}, "mean_difference": -0.0975, "mean_absolute_difference_as_percent_of_the_mean_size": 18.0, "mean_absolute_difference_in_changes_between_members_as_percent_of_their_mean_size": 4.5}}}, {"quantity": "shift from the substrate's own line, of a surface atom that the species has changed, in eV", "methods_and_checks": ["Plane-wave PAW DFT in VASP 6.6.1, as the difference of total energies with and without a core hole, corrected on a surface for the hole's periodic images. Each functional takes the same structure, which r²SCAN+rVV10 in our DFT code relaxed, mostly from a learned potential's proposal. Each element's binding energies are tied to one measured line, so the functionals' agreement on their size shows little, and it's their changes between members that test them. The runs have a frozen core, and on our test molecules r²SCAN's 2p shifts of Al, Si, P and S were on average 6 to 7% larger than all-electron PySCF's, by up to 0.6 eV, and some metals' were off by as large a share or more. A small shift whose initial- and final-state parts nearly cancel can be off by a larger one. A member with unlike atoms of an element gives the sort that its note names. Unless the quantity names an element, that atom can be of another element from one member to the next, as the one that binds comes first. Outside metals each face has its own zero, its vacuum level, so a change of binding energy between faces includes that of their potentials, and spectra wouldn't show it as it stands. Members can differ in their site and coverage, and their own records have the known errors."], "members": [{"member": "amorphous Al₂O₃ with 7.2 OH per nm²", "note": "2p3/2 of surface Al bonded to 5 O, and to O of the species", "r²SCAN": 0.7, "HSE06": 0.71, "PBEsol": 0.67}, {"member": "amorphous InGaZnO₄ with 6.9 OH per nm²", "note": "2p3/2 of surface Ga bonded to 4 O, and to O of the species; its sort is unchecked against measurements", "r²SCAN": 0.53, "HSE06": 0.57, "PBEsol": 0.53}, {"member": "amorphous HfO₂ with 6.7 OH per nm²", "note": "4f7/2 of surface Hf bonded to 6 O, and to O of the species; its sort is unchecked against measurements", "r²SCAN": 0.28, "HSE06": 0.3, "PBEsol": 0.25}], "agreement": {"margin": 0.1, "all methods": {"on_each_member's_sign": {"agree": 3, "disagree": 0}, "on_each_pair's_order": {"agree": 3, "disagree": 0}}, "HSE06 against r²SCAN": {"on_each_member's_sign": {"agree": 3, "disagree": 0}, "on_each_pair's_order": {"agree": 3, "disagree": 0}, "mean_difference": 0.0233, "mean_absolute_difference_as_percent_of_the_mean_size": 4.6, "mean_absolute_difference_in_changes_between_members_as_percent_of_their_mean_size": 7.1}, "PBEsol against r²SCAN": {"on_each_member's_sign": {"agree": 3, "disagree": 0}, "on_each_pair's_order": {"agree": 3, "disagree": 0}, "mean_difference": -0.02, "mean_absolute_difference_as_percent_of_the_mean_size": 4.0, "mean_absolute_difference_in_changes_between_members_as_percent_of_their_mean_size": 7.1}}}]}